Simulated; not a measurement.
{"formula": "Sr3MoO6", "space_group": "P2_1/c", "property": "point defect", "of": {"defect": "La on Sr's site", "site": ["Sr", "2a", 0, 0, 0]}, "method": {"name": "HSE06 supercell at one k-point, with the atoms held where r²SCAN left them after a search in PBEsol, and corrected for its size", "program": "VASP 6.6.1, with our DFT code for the band gap and the permittivities, and pydefect 0.10.1 for the correction", "known_error": "Twenty donors' levels were 0.13 eV from measured ones on average, but the eight deeper than 0.1 eV were 0.3 off and the worst 1.2."}, "notes": ["Charges from +1 to −1 were calculated, in a supercell of 80 atoms whose images lie 11.6 Å apart. There, at one mean-value k-point, away from Γ, VASP relaxed eleven defect structures with PBEsol, and then, with r²SCAN, the best at each charge that the defect held. A relaxation stops, often at its first step in the second functional, once it is predicted to gain under 4 meV more in the first or 8 meV in the second, and that gain is counted. One that runs out of steps may have up to 50 meV left. The size correction (after Kumagai and Oba) uses a static permittivity of 21 to 29 by axis. Of two sites it is on the one that is lowest at a charge of +1, by 0.02 eV in PBEsol. Its other charges were started only there, and on another site its levels may differ.", "Only the nearest neighbours are listed, so longer bonds may be left out.", "In such a compound of Mo, HSE06's gap may be too wide as well as too narrow, and the levels' depths err with it.", "The remaining notes are on the crystal's structure and ground state.", "The gap in r²SCAN is typically 20 to 30% too narrow, by our tests."], "caution": "Some of these results are doubtful; see the notes after them.", "values": {"host_band_gap_eV": 3.69, "stable_charges": [1, 0], "further_charges_may_be_stable": true, "transition_levels": [{"charges": "+1/0", "above_valence_band_eV": null, "below_conduction_band_eV": null}]}, "structure": {"cell": {"a": 5.809, "b": 6.07, "c": 10.154, "beta": 124.84}, "sites": [["Sr", "2a", 0, 0, 0], ["Sr", "4e", 0.2598, 0.0532, 0.7453], ["Mo", "2d", 0.5, 0, 0.5], ["O", "4e", 0.1805, 0.0465, 0.2828], ["O", "4e", 0.2752, 0.6727, 0.0449], ["O", "4e", 0.3989, 0.2369, 0.0646]], "relaxed_in": "r²SCAN", "starting_structure": "a calculated one from the Alexandria database"}, "ground_state": {"method": "r²SCAN", "program": "our DFT code", "energy_above_hull_meV_per_atom": 13, "magnetic_order": "none"}, "notes_on_the_results": {"notes": ["VASP then ran HSE06 on two of the defect's structures and on the perfect cell, with the atoms held. Those are the states that were stable in r²SCAN or might become so, with any other spin that lay lowest in PBEsol but that neither of the two could hold, and the hybrid hasn't tested any other charge. The valence-band top is the perfect cell's highest level, moved by r²SCAN's step from its k-point to the true top, and the gap of 3.7 eV is HSE06's by our DFT code.", "As the Fermi level rises through the gap, the defect's charge goes from +1 to 0. (+1/0) isn't settled: at a charge of 0, the study in r²SCAN, with self-interaction taken out, traps its electron, and the hybrid binds it less than that study does, and by under 0.6 eV if at all, on a structure from that study. It isn't known whether the defect can turn negative.", "Counting from the valence-band top, the study from r²SCAN's energies, in the same gap, has (+1/0) at 2.54 eV. That study's energy at a charge of 0 isn't plain r²SCAN's, whose self-interaction tends to spread a carrier. The trapped electron's energy is taken from its orbital, as calculated in the same structure without that carrier.", "At a charge of +1, it has 6 O at 2.37 to 2.41 Å, where Sr had 6 O at 2.42 to 2.48 Å.", "With self-interaction taken out, the study in r²SCAN traps an electron 1.16 eV from the conduction-band bottom, at a charge of 0. Methods can differ by half an eV or more on such a carrier, even on one structure.", "Where La has a partly filled d or f shell, its levels are less sure, since its structures and spins come from semilocal functionals, and a hybrid too can misplace such a shell. At a charge of −1 the extra electrons spread widely from each of the search's usual starting structures that settled in PBEsol, whose conduction band lies too low. So four distorted starting structures were relaxed again at a k-point where that band lies 0.10 eV higher. None gave a settled structure with those electrons localised in the gap. A DX centre isn't ruled out.", "These further numbers aren't settled. A state at a charge of 0 isn't counted, since a carrier is bound less than in r²SCAN with its self-interaction taken out. If it is counted, then by HSE06's own states, at +1 and 0, (+1/0) lies 0.25 eV below the conduction-band bottom.", "No starting structure put a second electron into the first one's distortion, so a state with two may lie lower than any here, which would deepen its level or add one.", "The remaining notes are on the crystal's structure and ground state.", "The crystal lies 13 meV per atom above another structure of this formula, one built by analogy with a form of Sr₃WO₆, in space group P1."]}, "run_times": {"this_property": ["Our DFT code, r²SCAN single point (20 atoms, 36 k-points): 10 s on 4 vCPUs (AMD EPYC).", "Our DFT code, HSE06 single point with band energies (20 atoms, 36 k-points, bands at 5 k-points): 2.2 min on 16 vCPUs (AMD EPYC).", "Our DFT code, r²SCAN single point with band energies (20 atoms, 64 k-points, bands at 4 k-points): 16 s on 4 vCPUs (AMD EPYC).", "Our DFT code, r²SCAN DFPT Γ-point phonons, permittivity and Born charges with their ground state (20 atoms, 60 k-points, further k-points of its own for the field's response): 72 s on 16 vCPUs (AMD EPYC).", "pydefect, finite-size charge corrections, 18 runs: 2 to 3 s each on 4 vCPUs (AMD EPYC), summing to 49 s.", "Its runs, timed or not, include those on the perfect crystal, and the semilocal search for the defect's structures."]}}